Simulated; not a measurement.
{"material": "amorphous As₅Te₅₀Se₄₅", "nominal_atomic_percent": {"As": 5.0, "Se": 45.0, "Te": 50.0}, "how_its_cells_were_made": "A learned potential (a NEP) cooled 6 melts of about 100 atoms (starting temperature 1200 K) at 0.7 K/ps, under 0.3 GPa, and another, PET-MAD, annealed them. VASP, in r²SCAN+rVV10 without spin, then relaxed each glass's atoms and volume at 0 K. The melts were cooled under a load, which was chosen to bring six trial glasses near their measured densities. So fast a quench leaves more disorder than a real glass has, and the composition may really crystallise or unmix.", "cell": "Number 5 of 5. One cell's values scatter about the glass's.", "atoms_in_the_cell": {"As": 4, "Se": 45, "Te": 50}, "structure": {"method": "A learned potential's quench, last relaxed in r²SCAN+rVV10 by our DFT code.", "cubic_cell_side_angstrom": 14.918, "positions_angstrom": {"As": [[12.53, 11.07, 12.57], [3.44, 7.37, 13.84], [0.81, 7.74, 5.83], [2.77, 10.89, 13.73]], "Se": [[4.1, 1.66, 0.82], [6.71, 1.56, 10.3], [6.92, 11.63, 1.39], [0.81, 5.02, 13.8], [13.16, 9.98, 1.24], [3.93, 7.12, 4.95], [13.14, 14.7, 1.8], [14.42, 0.42, 5.77], [10.05, 2.79, 12.84], [10.65, 7.88, 14.14], [14.16, 9.68, 11.44], [13.19, 13.08, 11.35], [9.97, 2.29, 1.61], [10.17, 0.63, 8.59], [10.56, 5.62, 13.26], [9.38, 5.06, 4.6], [11.69, 6.65, 9.64], [4.73, 9.43, 13.85], [10.25, 12.15, 2.71], [3.63, 6.61, 9.52], [5.13, 5.84, 13.0], [1.1, 9.49, 14.76], [10.27, 6.92, 3.46], [14.1, 7.3, 4.17], [2.91, 11.14, 5.25], [10.44, 10.66, 11.42], [3.12, 11.71, 1.03], [14.04, 14.71, 8.0], [7.15, 12.49, 12.58], [12.82, 6.02, 1.39], [12.58, 14.07, 14.56], [12.64, 3.72, 3.88], [5.69, 3.09, 3.47], [1.29, 13.71, 5.38], [0.06, 6.18, 7.53], [6.25, 6.86, 4.69], [9.4, 7.89, 7.08], [8.16, 3.22, 0.4], [7.15, 10.39, 9.51], [2.68, 0.64, 9.82], [9.58, 14.5, 11.9], [12.39, 2.83, 9.65], [3.44, 4.17, 7.19], [14.75, 8.22, 13.16], [7.67, 5.66, 9.86]], "Te": [[6.77, 6.6, 7.36], [2.87, 2.33, 5.53], [0.53, 6.02, 1.22], [8.57, 12.68, 14.7], [7.36, 9.01, 1.59], [6.16, 0.02, 0.61], [4.83, 10.43, 10.55], [8.06, 8.18, 14.01], [3.83, 6.52, 1.37], [3.22, 8.71, 3.05], [5.04, 13.89, 13.16], [11.69, 1.2, 11.93], [9.42, 7.26, 10.71], [1.87, 4.06, 3.54], [10.1, 0.28, 6.01], [12.4, 12.86, 3.78], [3.16, 1.65, 13.31], [12.38, 9.91, 8.14], [3.76, 4.67, 11.22], [4.44, 14.47, 7.39], [2.46, 13.32, 11.08], [6.42, 14.22, 9.28], [14.6, 2.51, 2.89], [2.42, 14.66, 3.28], [10.8, 5.07, 6.78], [11.94, 4.1, 14.87], [6.49, 10.09, 7.01], [13.81, 9.95, 3.73], [7.11, 4.74, 2.1], [12.27, 2.75, 6.27], [14.91, 13.67, 13.22], [0.98, 13.21, 1.43], [5.26, 11.24, 4.37], [11.5, 12.21, 6.87], [8.53, 12.8, 6.11], [9.4, 8.94, 4.86], [7.54, 2.08, 4.99], [1.35, 11.64, 9.19], [13.09, 4.91, 10.87], [10.65, 9.76, 1.58], [10.12, 12.82, 10.04], [0.55, 2.45, 13.82], [8.74, 0.46, 2.97], [1.18, 7.26, 9.53], [3.68, 10.35, 8.0], [5.97, 3.9, 7.51], [8.76, 2.73, 9.09], [6.0, 13.97, 5.05], [0.22, 1.52, 9.57], [14.81, 10.1, 6.8]]}}, "density": {"method": "The volume that VASP's r²SCAN+rVV10 gave after the learned potential's quench.", "known_error": "It was about 4% under the measured density in 32 chalcogenide glasses and films.", "g_per_cm3": 5.12}, "thermal_conductivity": {"method": "Calculated by the harmonic theory of Allen and Feldman, in r²SCAN+rVV10 without spin, by our plane-wave PAW DFT code. That relaxed the cell's atoms again at its volume, to 0.003 eV/Å, and found its force constants by perturbation theory, at 300 eV and Γ. They were interpolated to 4×4×4 wavevectors. The long-ranged forces of the Born charges are left out in this cell, where the filled and empty levels at that k-point, which may be a defect's, lie within 0.5 eV, and the levels there are smeared by 0.05 eV. A mode's diffusivity sums its couplings to the others by the heat flux, and we gave that sum's delta function a Gaussian's standard deviation of 0.28 meV, which is four spacings of the lower half of the modes. The modes have Bose–Einstein statistics, and the structure is frozen at every temperature. Anharmonicity, the long free paths of sound waves, any electrons' heat and a film's interfaces are left out.", "known_error": "It usually reads low, and it failed its check on changes. For about 35 chalcogenide glasses and films at room temperature, it gave a median of about 0.75 of the measured value, and 0.6 to 1.15 for eight in ten. Most bulk selenides read about 0.7, as did Ge₂Sb₂Te₅, the best-measured film, while one laboratory's films and two Te-rich glasses mostly read high. It followed the changes among bulk Ge–Ga–Se glasses, but among like tellurides it did worse than assuming none. Other temperatures are unchecked, and many such glasses soften or crystallise below 600 K.", "at_300_k_w_per_m_k": 0.131, "along_x_y_and_z_at_300_k_w_per_m_k": [0.13, 0.122, 0.141], "by_temperature_w_per_m_k": {"100 K": 0.124, "150 K": 0.128, "200 K": 0.13, "250 K": 0.13, "300 K": 0.131, "400 K": 0.131, "500 K": 0.131, "600 K": 0.132}}, "notes_on_the_results": {"remarks": ["One melt gave no relaxation. The relaxation stalled."]}, "run_times": ["r²SCAN+rVV10 relaxation, perturbation theory and Allen–Feldman sums in our DFT code (99 atoms): 2,574 s on 16 vCPUs (AMD EPYC)."]}